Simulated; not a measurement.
{"material": "PtO2", "space_group": "P4_2/mnm (136)", "method": "Plane-wave PAW DFT in our DFT code, on a perfect, fully ordered crystal, which may really be disordered, or stable only at another pressure or temperature. The main method, r²SCAN, relaxed it at 0 K within its space group, and searched its primitive cell for a lower electronic or magnetic state. Its Fermi surface is in r²SCAN, PBEsol, LAK (the meta-GGA of Lebeda, Aschebrock and Kümmel), HSE06 and r²SCAN with spin–orbit coupling, all from that structure and any moments, with no further search. Spin–orbit coupling is left out unless it's named. The interpolated bands were cut into sheets at a row of energies, for a thermal mean at 295 K, and Chambers's formula was summed over the electrons' semiclassical orbits on them, without magnetic breakdown. Except in any section on phonons, the scattering isn't calculated. Every state is assumed to have either the same mean free path λ or the same relaxation time, whose size then cancels from the weak-field Hall coefficient.", "definitions": "The Hall tensor R is that of E = (R B) × J, and is negative for electrons. Its mean is a third of its trace. The Hall density is 1/|eR|, from that mean, and counts the carriers only for a single round pocket. ρλ is the resistivity times an equal path, and its mean is that of the mean conductivity. The Hall mobility is the size of the mean R over the mean resistivity, so in an anisotropic metal it mixes directions. It's left out where the anisotropy is extreme, or puts it above the mobility for every choice of axes. The ballistic conductance is per area of the named plane. x lies along a, y in the plane of a and b, and z at right angles to both.", "tests": "Our tests, as shares of a Hall tensor's largest component (or of 0.5e-10 m³/C, if that is more), for assumed scattering: in the main method, finer meshes and sheets moved about 4,000 metals' tensors at 0 K by a median 0.3%, about one in 100 by over 10%, and the worst by 56%. Our own sum over the triangles stands in for the orbits where the usual sheets failed, where ρλ differs over tenfold between directions, or where the tensors at 0 and 295 K lie very far apart. In PBEsol, VASP with BoltzTraP2 repeated 131 cells of up to 8 atoms within a median 2.5% for equal paths and 5% for equal times, though a tenth were over about 20% off, and the worst 73%. The finer settings moved the mean transverse magnetoresistance at 100 T nm by a median 0.3% of itself and up to 20%, where it's over 0.001%. HSE06's k-mesh is twice as coarse as the others', and neither it nor the phonons' meshes were tested.", "lab_check": "Our Hall coefficients missed their lab check, which was fixed beforehand for equal paths. In 15 nonmagnetic compounds at room temperature, two of them silicides and none an aluminide, the main method's differed from the measured ones by a median 59%, with one sign wrong, and 5 of 14 elements' signs were wrong too. For equal times the compounds' differed by 57%, with no sign wrong. With the phonons' own scattering they differed by 39%, with no sign wrong, in the 14 that gave a value. Most of the measurements are of films or were read off figures, and three doubtful ones were left out. Other studies of three of our worst misses, which we looked for only afterwards, differ from those used by up to tenfold and lie nearer to ours, so these figures may overstate our errors up to twofold.", "series": ["Crystals in P4_2/mnm with 4 O and 2 X in the primitive cell: Hall coefficients"], "doubts": ["Some of these results are doubtful; see the notes after them."], "with_the_phonons'_scattering": {"method": "The linearised Boltzmann equation was solved at 295 K, at each functional's own 0 K lattice and without spin–orbit coupling, with harmonic phonons and their couplings from density-functional perturbation theory. It leaves out thermal expansion, anharmonicity, defects and all other scattering. The mean free path is ρλ over the resistivity, averaged over three axes.", "no_result": {"r²SCAN": "Its harmonic phonons have imaginary modes, of up to 29i meV, beside which the scattering has no converged value."}}, "Hall_coefficient_at_295_K_for_assumed_scattering_1e-10_m3_C": {"r²SCAN": {"equal_mean_free_paths": {"field along a": -14.5, "field along c": 2.76, "mean": -8.76}, "equal_relaxation_times": {"field along a": -19.6, "field along c": -9.64, "mean": -16.3}}, "PBEsol": {"equal_mean_free_paths": {"field along a": -2.11, "field along c": 1.23, "mean": -1.0}, "equal_relaxation_times": {"field along a": -5.91, "field along c": -2.29, "mean": -4.71}}, "LAK": {"equal_mean_free_paths": {"field along a": -42.1, "field along c": 1.5, "mean": -27.6}, "equal_relaxation_times": {"field along a": -46.9, "field along c": -24.2, "mean": -39.3}}, "r²SCAN with spin–orbit coupling": {"equal_mean_free_paths": {"field along a": -25.8, "field along c": -1.82, "mean": -17.8}, "equal_relaxation_times": {"field along a": -29.9, "field along c": -19.3, "mean": -26.4}}}, "no_result": {"HSE06": "It has a gap, or at least no Fermi surface that could be resolved at 0 K."}, "its_mean_for_equal_paths": {"sign": "All 4 methods with a value have it negative, though they share that assumption.", "range_across_methods_1e-10_m3_C": 26.6, "as_percent_of_their_mean_size": 190.0}, "from_that_mean": {"r²SCAN": {"sign": "as of electrons", "Hall_density_1e22_per_cm3": 0.713, "Hall_density_per_atom": 0.0777, "Hall_mobility_for_each_nm_of_path_cm2_V_s": 2.44}, "PBEsol": {"sign": "as of electrons", "Hall_density_1e22_per_cm3": 6.24, "Hall_density_per_atom": 0.68, "Hall_mobility_for_each_nm_of_path_cm2_V_s": 0.599}, "LAK": {"sign": "as of electrons", "Hall_density_1e22_per_cm3": 0.226, "Hall_density_per_atom": 0.0247, "Hall_mobility_for_each_nm_of_path_cm2_V_s": 4.34}, "r²SCAN with spin–orbit coupling": {"sign": "as of electrons", "Hall_density_1e22_per_cm3": 0.35, "Hall_density_per_atom": 0.0382, "Hall_mobility_for_each_nm_of_path_cm2_V_s": 3.42}}, "by_band_in_r²SCAN_for_equal_paths": {"about": "The bands near the Fermi level, upwards in energy, but for those with next to no part. Two that a screw axis sticks together on a face of the zone count as one.", "bands": [{"percent_of_the_conductivity": 47.1, "part_of_the_mean_Hall_coefficient_1e-10_m3_C": 4.29}, {"percent_of_the_conductivity": 52.9, "part_of_the_mean_Hall_coefficient_1e-10_m3_C": -13.0}]}, "magnetoresistance": {"about": "The rise of the resistivity in a field, in % and to no finer than 0.001, for equal paths. It depends only on the field times the path. A mean is over fields and currents along x, y and z. These values have no lab check.", "transverse_mean": {"r²SCAN": {"100 T nm": 1.0, "1000 T nm": 41.0}, "PBEsol": {"100 T nm": 1.8, "1000 T nm": 44.0}, "LAK": {"100 T nm": 1.2, "1000 T nm": 61.0}, "r²SCAN with spin–orbit coupling": {"100 T nm": 0.89, "1000 T nm": 50.0}}, "longitudinal_mean": {"r²SCAN": {"100 T nm": 0.48, "1000 T nm": 16.0}, "PBEsol": {"100 T nm": 0.93, "1000 T nm": 16.0}, "LAK": {"100 T nm": 0.67, "1000 T nm": 21.0}, "r²SCAN with spin–orbit coupling": {"100 T nm": 0.39, "1000 T nm": 13.0}}, "in_r²SCAN_at_100_T_nm": {"field along x": {"current along x": 0.56, "current along y": 0.83, "current along z": 1.2}, "field along y": {"current along x": 0.83, "current along y": 0.56, "current along z": 1.2}, "field along z": {"current along x": 1.0, "current along y": 1.0, "current along z": 0.31}}}, "Fermi_surface": {"r²SCAN": {"rho_lambda_1e-16_ohm_m2": {"along a": 35.6, "along c": 36.6, "mean": 35.9}, "mean_speed_1e5_m_s": 2.6, "ballistic_conductance_1e15_S_m2": {"(001)": 0.203, "(100)": 0.212, "(110)": 0.201, "(101)": 0.208, "(111)": 0.209}}, "PBEsol": {"rho_lambda_1e-16_ohm_m2": {"along a": 18.1, "along c": 14.5, "mean": 16.7}, "mean_speed_1e5_m_s": 3.0, "ballistic_conductance_1e15_S_m2": {"(001)": 0.488, "(100)": 0.43, "(110)": 0.405, "(101)": 0.47, "(111)": 0.462}}, "LAK": {"rho_lambda_1e-16_ohm_m2": {"along a": 63.6, "along c": 63.6, "mean": 63.6}, "mean_speed_1e5_m_s": 2.33, "ballistic_conductance_1e15_S_m2": {"(001)": 0.116, "(100)": 0.12, "(110)": 0.113, "(101)": 0.118, "(111)": 0.118}}, "r²SCAN with spin–orbit coupling": {"rho_lambda_1e-16_ohm_m2": {"along a": 51.1, "along c": 54.4, "mean": 52.1}, "mean_speed_1e5_m_s": 2.41, "ballistic_conductance_1e15_S_m2": {"(001)": 0.139, "(100)": 0.145, "(110)": 0.144, "(101)": 0.142, "(111)": 0.144}}}, "at_0_K": {"Hall_coefficient_1e-10_m3_C": {"r²SCAN": {"equal_mean_free_paths": {"field along a": -19.5, "field along c": 2.11, "mean": -12.3}, "equal_relaxation_times": {"field along a": -21.0, "field along c": -13.2, "mean": -18.4}}, "LAK": {"equal_mean_free_paths": {"field along a": -52.6, "field along c": -6.43, "mean": -37.2}, "equal_relaxation_times": {"field along a": -52.6, "field along c": -33.0, "mean": -46.0}}, "HSE06": "It has a gap, or at least no Fermi surface that could be resolved at 0 K.", "r²SCAN with spin–orbit coupling": {"equal_mean_free_paths": {"field along a": -31.3, "field along c": -13.9, "mean": -25.5}, "equal_relaxation_times": {"field along a": -32.4, "field along c": -24.7, "mean": -29.8}}}, "largest_change_of_a_component_with_finer_meshes_and_sheets_in_r²SCAN": {"equal_mean_free_paths": {"1e-10_m3_C": 0.005, "percent_of_the_largest_component": 0.0}, "equal_relaxation_times": {"1e-10_m3_C": 0.035, "percent_of_the_largest_component": 0.2}}}, "copper_calculated_likewise": {"Hall_coefficient_at_295_K_1e-10_m3_C": {"with_the_phonons'_scattering": {"r²SCAN": -0.399, "PBEsol": -0.389, "RPBE": -0.477}, "equal_mean_free_paths": {"r²SCAN": -0.357, "PBEsol": -0.358, "LAK": -0.35, "HSE06": -0.375}, "equal_relaxation_times": {"r²SCAN": -0.452, "PBEsol": -0.453, "LAK": -0.444, "HSE06": -0.472}}, "transverse_magnetoresistance_at_100_T_nm_percent": {"r²SCAN": 0.027, "PBEsol": 0.027, "LAK": 0.027, "HSE06": 0.028}}, "structure_in_r²SCAN": {"conventional_cell": {"lengths_A": [4.5371, 4.5371, 3.1785], "angles_deg": [90.0, 90.0, 90.0]}, "primitive_vectors_A": [[4.5371, 0.0, 0.0], [0.0, 4.5371, 0.0], [0.0, 0.0, 3.1785]], "fractional_sites": [["Pt", 0.0, 0.0, 0.0], ["Pt", 0.5, 0.5, 0.5], ["O", 0.3092, 0.3092, 0.0], ["O", 0.6908, 0.6908, 0.0], ["O", 0.1908, 0.8092, 0.5], ["O", 0.8092, 0.1908, 0.5]]}, "notes_on_the_results": {"doubts": ["It has a gap, or nearly one, in HSE06, so it may be no metal. A hybrid's coarse mesh can open a false gap.", "Its lattice has imaginary harmonic phonons at 295 K in r²SCAN, of up to 29i meV. Whether the real crystal keeps this structure wasn't calculated. In r²SCAN the program warned that its phonons hadn't converged with their meshes.", "For a field along at least one axis, the Hall coefficient's sign depends on the scattering."]}, "run_times": ["r²SCAN relaxation of the crystal, with a search for lower electronic states, in our DFT code (6 atoms): 62 s on 32 vCPUs (Intel Xeon).", "r²SCAN Fermi sheets at 295 K, with their orbits in a magnetic field, in our DFT code (6 atoms): 62 s on 16 vCPUs (AMD EPYC).", "r²SCAN Fermi sheets at 0 K, with their orbits in a magnetic field, in our DFT code, 2 runs (6 atoms): 9 to 52 s each on 16 vCPUs (AMD EPYC, Intel Xeon).", "PBEsol Fermi sheets at 295 K, with their orbits in a magnetic field, in our DFT code (6 atoms): 264 s on 16 vCPUs (Intel Xeon).", "LAK Fermi sheets at 295 K, with their orbits in a magnetic field, in our DFT code (6 atoms): 63 s on 16 vCPUs (AMD EPYC).", "LAK Fermi sheets at 0 K, with their orbits in a magnetic field, in our DFT code (6 atoms): 14 s on 16 vCPUs (Intel Xeon).", "HSE06 Fermi sheets at 295 K, with their orbits in a magnetic field, in our DFT code (6 atoms): 27 s on 16 vCPUs (AMD EPYC).", "HSE06 Fermi sheets at 0 K, with their orbits in a magnetic field, in our DFT code (6 atoms): 24 s on 16 vCPUs (AMD EPYC).", "r²SCAN with spin–orbit coupling Fermi sheets at 295 K, with their orbits in a magnetic field, in our DFT code (6 atoms): 201 s on 16 vCPUs (AMD EPYC 9755).", "r²SCAN with spin–orbit coupling Fermi sheets at 0 K, with their orbits in a magnetic field, in our DFT code (6 atoms): 87 s on 16 vCPUs (Intel Xeon).", "r²SCAN phonons and their Hall coefficient, in our DFT code (6 atoms): 3,250 s on 32 vCPUs (AMD EPYC 9755)."]}